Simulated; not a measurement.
{"formula": "Sr2GeCl6", "space_group": "P2_1/c", "property": "effective masses", "method": {"name": "r²SCAN+rVV10 without spin–orbit coupling or phonons, as the bare bands' conductivity masses, averaged over each edge's carriers at 300 K", "program": "The DFT code and BoltzTraP2 26.3.1", "known_error": "We have no test on bands as narrow as its holes', whose masses depend strongly on the functional, and whose real carriers often hop as small polarons, while in our tests the electrons' masses of 12 semiconductors were 8% off HSE06's."}, "notes": ["A carrier's mass is the harmonic mean over directions.", "The distance to the next band is the least at one k-point, among the states within 0.1 eV of the edge.", "Coordinates of k are in the reciprocal axes of the conventional cell.", "The remaining notes are on the crystal's structure and ground state.", "The gap of a halide in r²SCAN+rVV10 is typically 25 to 35% too narrow, by our tests."], "structure": {"cell": {"a": 6.505, "b": 7.664, "c": 11.283, "beta": 123.8}, "sites": [["Sr", "4e", 0.286, 0.1116, 0.7462], ["Ge", "2a", 0, 0, 0], ["Cl", "4e", 0.1363, 0.0374, 0.2641], ["Cl", "4e", 0.2178, 0.6892, 0.0594], ["Cl", "4e", 0.4005, 0.1715, 0.0623]], "relaxed_in": "r²SCAN+rVV10", "starting_structure": "a calculated one from the Alexandria database"}, "values": {"electron_mass_mₑ": 1.9, "electron_masses_by_direction_mₑ": {"along b": 0.94, "at 11° from c": 2.5, "at 11° from the normal to the bc plane": 12}, "electron_density_of_states_mass_mₑ": 2.7, "effective_density_of_conduction_states_at_300_K_per_cm3": 1.1e+20, "conduction_bottom_at": "zone-boundary point k = (0.5, 0, 0)", "distance_to_the_next_conduction_band_eV": 0.0, "hole_mass_mₑ": 4.8, "hole_masses_by_direction_mₑ": {"at 2° from [10−1]": 2.7, "along b": 7.7, "at 22° from the normal to the bc plane": 8.1}, "hole_density_of_states_mass_mₑ": 4.8, "effective_density_of_valence_states_at_300_K_per_cm3": 2.7e+20, "valence_top_at": "Γ", "distance_to_the_next_valence_band_eV": 0.0}, "ground_state": {"method": "r²SCAN+rVV10", "program": "dft", "energy_above_hull_meV_per_atom": 46, "magnetic_order": "none"}, "run_times": {"this_property": ["r²SCAN+rVV10 single point with band energies, 5 runs (18 atoms, 24 k-points): from 12 s (bands at 257 k-points) to 46 s (bands at 320 k-points) on 16 vCPUs, summing to 2.2 min.", "BoltzTraP2, band interpolation and Boltzmann transport (18 atoms, 6 bands, 537 irreducible k-points): 5 s on 4 vCPUs (AMD EPYC).", "Together these used 35 vCPU-minutes."]}}